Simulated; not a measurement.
{"material": "HfO2 with Ti on 12.5% of the cation sites, as a (001) film at 0% biaxial strain", "wanted": "its permittivity, stiffness and piezoelectric constants", "series": ["HfO2 with n Ti on cation sites, in a cell of 32 formula units, as a (001) film at 0% strain: the number n changes", "Fluorite oxides with 4 Ti on cation sites, in a cell of 32 formula units, as a (001) film at 0% strain: the host changes", "HfO2 with 4 X on cation sites, in a cell of 32 formula units, as a (001) film at 0% strain: the element X changes", "HfO2 with 4 Ti on cation sites, in a cell of 32 formula units, as a (001) film: the strain changes"], "method": "Plane-wave PAW DFT in our DFT code, at 0 K, in a neutral periodic cell of 32 formula units, Hf28Ti4O64, with a smooth cutoff centred at 570 eV (510 in HSE06). Structures were searched with the learned potential PET-MAD, and relaxed on the forces of r²SCAN+rVV10. The cations are in one fixed quasi-random arrangement. The search for the tetragonal phase leans against forms in which Hf and Zr lose their eighth bond, so such a form can lie lower. The film is a bulk cell with no surfaces, whose plane is held at this strain from the same composition's stress-free polar phase (positive is tensile). It can stretch and shear out of that plane. The other phases are clamped to that plane, each in the lowest of the orientations that fit it best. One that wasn't found may last in an orientation that fits less well. Values in r²SCAN, PBEsol and LDA are each relaxed again in that functional, on its own lattice. Gaps are between the last filled and the first empty level on four k-points that include Γ, after a search for lower electronic states, and HSE06's are on the r²SCAN+rVV10 structures. Optical permittivities and Born charges are by perturbation theory, on k-points that our DFT code refines. The ions' harmonic response, the stiffness and the Berry phases are by finite differences on the k-point (¼, ¼, ¼).", "definitions": "Permittivities are relative and at fixed strain, stiffnesses are at fixed field, and piezoelectric constants are the proper ones. All are those of one domain, with no part from moving walls, hopping defects or a change of phase. Axes 1, 2 and 3 are x, y and z, which lie along or near each cell's a, b and c. In the polar phase a is the long axis, and c points along the polarisation as counted from the fluorite structure. The tetragonal phase has a cell like the fluorite's, and its fourfold axis is that of its largest shift, which is usually a. d33f is along the normal of the film, with the plane across it clamped. A mean is a third of the trace. Stiffnesses are the slopes of the stress in the strained state, and C13 is that of σ3. The effective polar frequency is that at which one vibration with all the Born charges' strength would give the ions' part of the permittivity. The shifts are means along axis 3, for a field or a strain along it, and linearity is tested only there. Coordinations are Hoppe's effective ones.", "known_errors": ["Mean errors of r²SCAN+rVV10 against measurements at room temperature, with marks that were set beforehand: monoclinic and polar fluorites' static permittivity, 17% on 4 values (mark 25%); bulk yttria-stabilised zirconia's static permittivity, 21% on 4 values (mark 20%) and 44% on 1 change with doping, which misses; doped tetragonal and cubic films' static permittivity, 41% on 6 values (mark 25%), which misses; yttria-stabilised zirconia's optical permittivity, 9% on 1 value (mark 10%).", "For HfO2 and its alloys alone, the sizes were off by these amounts: static permittivity −31 to +145% (8 values).", "For ZrO2 and its alloys alone, the sizes were off by these amounts: static permittivity −11 to +27% (6 values); optical permittivity +9% (1 value).", "Laboratories differ by up to about half on these permittivities. Stiffnesses, piezoelectric constants, strained films and uncompensated vacancies weren't checked against measurements.", "Against denser k-meshes, in one or two doped cells, the semilocal permittivities, stiffnesses and e33 moved by 0.2% at most, and the shears' e by under 2%, but the one k-point splits tetragonal HfO2's two equal principal values by up to 6%.", "In 16 polar cells VASP, along our DFT code's patterns of shifts, differed on average by 2.9% in the ions' part of ε33, 3.7% in e33 and 0.6% in C33.", "In 3 doped hafnias, the standard deviation between two or three quasi-random arrangements was 0 to 2% in the monoclinic phase's mean static permittivity, 1 to 5% in the polar one's, 18 to 39% in the tetragonal one's and 7 to 43% in e33.", "In 5 doped zirconias, the standard deviation between two or three quasi-random arrangements was 0 to 1% in the monoclinic phase's mean static permittivity, 1 to 10% in the polar one's, 2 to 7% in the tetragonal one's and 3 to 32% in e33."], "doubts": ["Some of these results are doubtful; see the notes after them."], "phases": {"polar orthorhombic (Pca2₁)": {"mean_static_permittivity": {"r²SCAN+rVV10": 25.4, "r²SCAN": 27.1, "PBEsol": 27.0, "LDA": 24.5}, "static_permittivity_normal_to_the_film": {"r²SCAN+rVV10": 26.6, "r²SCAN": 29.2, "PBEsol": 27.5, "LDA": 24.1}, "static_permittivity_11_22_33": {"r²SCAN+rVV10": [21.8, 27.6, 26.6], "r²SCAN": [22.3, 29.7, 29.2], "PBEsol": [23.5, 29.9, 27.5], "LDA": [22.0, 27.4, 24.1]}, "mean_optical_permittivity": {"r²SCAN+rVV10": 5.01, "r²SCAN": 4.97, "PBEsol": 5.45, "LDA": 5.48}, "e33_C_per_m2": {"r²SCAN+rVV10": -1.89, "r²SCAN": -2.12, "PBEsol": -1.81, "LDA": -1.6}, "e31_C_per_m2": {"r²SCAN+rVV10": -3.06, "r²SCAN": -4.03, "PBEsol": -2.95, "LDA": -1.93}, "e32_C_per_m2": {"r²SCAN+rVV10": -2.14, "r²SCAN": -2.5, "PBEsol": -2.05, "LDA": -1.66}, "e15_C_per_m2": {"r²SCAN+rVV10": -0.51, "r²SCAN": -0.61, "PBEsol": -0.52, "LDA": -0.34}, "e24_C_per_m2": {"r²SCAN+rVV10": 0.67, "r²SCAN": 0.56, "PBEsol": 0.73, "LDA": 0.82}, "d33f_pm_per_V": {"r²SCAN+rVV10": -5.01, "r²SCAN": -5.8, "PBEsol": -5.03, "LDA": -4.07}, "C11_C22_C33_GPa": {"r²SCAN+rVV10": [332, 401, 390], "r²SCAN": [260, 386, 382], "PBEsol": [320, 382, 372], "LDA": [400, 412, 396]}, "C23_C13_C12_GPa": {"r²SCAN+rVV10": [119, 80, 120], "r²SCAN": [109, 52, 86], "PBEsol": [116, 82, 118], "LDA": [134, 118, 157]}, "C44_C55_C66_GPa": {"r²SCAN+rVV10": [92, 86, 133], "r²SCAN": [88, 73, 124], "PBEsol": [85, 79, 125], "LDA": [91, 94, 139]}, "gap_eV": {"r²SCAN+rVV10": 3.3, "r²SCAN": 3.31, "PBEsol": 2.92, "LDA": 2.95, "HSE06": 4.59}, "lattice_constants_A": {"r²SCAN+rVV10": [5.212, 4.978, 5.017], "r²SCAN": [5.239, 4.99, 5.035], "PBEsol": [5.208, 4.977, 5.015], "LDA": [5.156, 4.937, 4.968]}, "what_explains_them_in_r²SCAN+rVV10": {"angles_deg": [90.3, 89.9, 90.0], "volume_per_cation_site_A3": 32.54, "density_g_per_cm3": 9.907, "by_element": {"Ti": {"coordination": 6.1, "bond_A": 2.02, "bader_charge_e": 2.36, "mean_born_charge_e": 5.23, "shift_against_O_pm_per_MV_per_cm": 1.16, "shift_against_O_pm_per_percent_of_strain": -1.54}, "Hf": {"coordination": 6.8, "bond_A": 2.126, "bader_charge_e": 2.73, "mean_born_charge_e": 5.26, "shift_against_O_pm_per_MV_per_cm": 0.8, "shift_against_O_pm_per_percent_of_strain": -1.19}, "O": {"coordination": 3.4, "bond_A": 2.109, "bader_charge_e": -1.34, "mean_born_charge_e": -2.63}}, "mean_stress_in_the_plane_GPa": 0.0, "anions'_mean_polar_shift_A": 0.279, "effective_polar_frequency_per_cm": 291, "ions'_part_of_the_permittivity_33": {"linear": 21.7, "between fields of ±1 MV/cm": 21.7}, "with_the_ions_clamped": {"e33_C_per_m2": 0.65, "C33_GPa": 456}, "ions'_part_of_e33_C_per_m2": {"linear": -2.54, "between strains of ±0.5%": -2.54}}}, "tetragonal (P4₂/nmc)": {"orientation": "It has its fourfold axis in the film's plane.", "mean_static_permittivity": {"r²SCAN+rVV10": 39.9, "r²SCAN": 37.6, "PBEsol": 39.5, "LDA": 35.7}, "static_permittivity_normal_to_the_film": {"r²SCAN+rVV10": 51.8, "r²SCAN": 47.5, "PBEsol": 48.4, "LDA": 44.7}, "static_permittivity's_principal_values": {"r²SCAN+rVV10": [18.6, 46.1, 54.8], "r²SCAN": [18.2, 44.3, 50.4], "PBEsol": [19.4, 46.8, 52.2], "LDA": [19.8, 42.5, 44.8]}, "mean_optical_permittivity": {"r²SCAN+rVV10": 4.9, "r²SCAN": 4.86, "PBEsol": 5.32, "LDA": 5.37}, "gap_eV": {"r²SCAN+rVV10": 3.64, "r²SCAN": 3.75, "PBEsol": 3.29, "LDA": 3.16, "HSE06": 4.96}, "lattice_constants_A": {"r²SCAN+rVV10": [5.212, 4.978, 5.056], "r²SCAN": [5.239, 4.99, 5.07], "PBEsol": [5.208, 4.977, 5.056], "LDA": [5.156, 4.937, 5.011]}, "share_of_Hf_and_Zr_with_eight_bonds_of_those_that_vacancies_allow": {"r²SCAN+rVV10": 0.5, "r²SCAN": 0.46, "PBEsol": 0.46, "LDA": 0.46}, "what_explains_them_in_r²SCAN+rVV10": {"angles_deg": [91.0, 88.4, 90.0], "volume_per_cation_site_A3": 32.78, "density_g_per_cm3": 9.837, "by_element": {"Ti": {"coordination": 4.7, "bond_A": 1.907, "bader_charge_e": 2.34, "mean_born_charge_e": 5.22, "shift_against_O_pm_per_MV_per_cm": 2.12}, "Hf": {"coordination": 6.5, "bond_A": 2.118, "bader_charge_e": 2.73, "mean_born_charge_e": 5.28, "shift_against_O_pm_per_MV_per_cm": 1.98}, "O": {"coordination": 3.1, "bond_A": 2.087, "bader_charge_e": -1.34, "mean_born_charge_e": -2.64}}, "mean_stress_in_the_plane_GPa": -2.5, "anions'_mean_tetragonal_shift_along_a_b_c_A": [0.33, 0.01, 0.04], "effective_polar_frequency_per_cm": 222, "ions'_part_of_the_permittivity_33": {"linear": 46.7, "between fields of ±1 MV/cm": 48.1}}}, "monoclinic (P2₁/c)": {"orientation": "It has its long axis (when stress-free) along the film's normal and its twofold axis in the film's plane.", "mean_static_permittivity": {"r²SCAN+rVV10": 19.9, "r²SCAN": 20.4, "PBEsol": 20.7, "LDA": 19.7}, "static_permittivity_normal_to_the_film": {"r²SCAN+rVV10": 16.0, "r²SCAN": 16.4, "PBEsol": 16.6, "LDA": 15.7}, "static_permittivity's_principal_values": {"r²SCAN+rVV10": [15.4, 21.8, 22.6], "r²SCAN": [15.7, 22.3, 23.2], "PBEsol": [16.1, 22.6, 23.5], "LDA": [15.3, 21.4, 22.3]}, "mean_optical_permittivity": {"r²SCAN+rVV10": 4.88, "r²SCAN": 4.84, "PBEsol": 5.27, "LDA": 5.31}, "gap_eV": {"r²SCAN+rVV10": 3.42, "r²SCAN": 3.38, "PBEsol": 3.02, "LDA": 3.04, "HSE06": 4.69}, "lattice_constants_A": {"r²SCAN+rVV10": [5.212, 4.978, 5.212], "r²SCAN": [5.239, 4.99, 5.238], "PBEsol": [5.208, 4.977, 5.229], "LDA": [5.156, 4.937, 5.174]}, "what_explains_them_in_r²SCAN+rVV10": {"angles_deg": [98.7, 89.9, 90.0], "volume_per_cation_site_A3": 33.41, "density_g_per_cm3": 9.649, "by_element": {"Ti": {"coordination": 6.0, "bond_A": 2.019, "bader_charge_e": 2.35, "mean_born_charge_e": 5.1, "shift_against_O_pm_per_MV_per_cm": 0.56}, "Hf": {"coordination": 6.8, "bond_A": 2.122, "bader_charge_e": 2.72, "mean_born_charge_e": 5.19, "shift_against_O_pm_per_MV_per_cm": 0.41}, "O": {"coordination": 3.4, "bond_A": 2.108, "bader_charge_e": -1.34, "mean_born_charge_e": -2.59}}, "mean_stress_in_the_plane_GPa": -0.1, "effective_polar_frequency_per_cm": 334, "ions'_part_of_the_permittivity_33": {"linear": 11.4, "between fields of ±1 MV/cm": 11.4}}}}, "r²SCAN+rVV10_structure_of_the_polar_phase": {"cell_A": [[10.424, 0.0, 0.0], [0.0, 9.955, 0.0], [0.025, -0.051, 10.035]], "fractional_positions": {"Ti": "0.9797 0.9954 0.9980; 0.7690 0.4918 0.7490; 0.4774 0.4963 0.4944; 0.5180 0.2582 0.2558", "Hf": "0.9829 0.9912 0.5008; 0.0154 0.7602 0.7529; 0.0162 0.7601 0.2480; 0.9814 0.4898 0.9971; 0.9843 0.4921 0.5025; 0.0146 0.2577 0.7494; 0.0149 0.2584 0.2507; 0.7658 0.9892 0.7511; 0.7661 0.9947 0.2471; 0.7363 0.7563 0.9987; 0.7351 0.7546 0.4981; 0.7648 0.4899 0.2526; 0.7309 0.2596 0.0029; 0.7330 0.2630 0.5036; 0.4867 0.9926 0.9980; 0.4859 0.9925 0.5006; 0.5144 0.7523 0.7474; 0.5167 0.7587 0.2492; 0.4841 0.4867 0.0055; 0.5194 0.2629 0.7507; 0.2665 0.9910 0.7518; 0.2662 0.9923 0.2470; 0.2335 0.7589 0.0012; 0.2340 0.7593 0.4985; 0.2682 0.4913 0.7492; 0.2669 0.4875 0.2513; 0.2344 0.2554 0.9985; 0.2372 0.2597 0.4991", "O": "0.8661 0.8535 0.8739; 0.8834 0.8534 0.6237; 0.8651 0.8551 0.3724; 0.8884 0.8602 0.1196; 0.9316 0.5866 0.8158; 0.8143 0.5869 0.5743; 0.9331 0.5906 0.3222; 0.8161 0.5886 0.0727; 0.8605 0.3580 0.8710; 0.8857 0.3564 0.6254; 0.8662 0.3550 0.3752; 0.8827 0.3519 0.1234; 0.9351 0.0867 0.8250; 0.8162 0.0911 0.5733; 0.9318 0.0905 0.3208; 0.8187 0.0865 0.0638; 0.6161 0.8858 0.8723; 0.6334 0.8887 0.6226; 0.6168 0.8982 0.3723; 0.6363 0.8932 0.1224; 0.6875 0.6476 0.8118; 0.5615 0.6490 0.5605; 0.6843 0.6616 0.3168; 0.5669 0.6589 0.0682; 0.6167 0.3936 0.8812; 0.6444 0.3959 0.6365; 0.6080 0.3958 0.3837; 0.6303 0.3938 0.1331; 0.6810 0.1550 0.8262; 0.5692 0.1601 0.5725; 0.6811 0.1681 0.3153; 0.5652 0.1605 0.0788; 0.3662 0.8530 0.8734; 0.3846 0.8528 0.6232; 0.3678 0.8606 0.3731; 0.3864 0.8552 0.1234; 0.4340 0.5873 0.8224; 0.3179 0.5876 0.5653; 0.4341 0.5893 0.3252; 0.3159 0.5868 0.0719; 0.3661 0.3531 0.8756; 0.3917 0.3619 0.6213; 0.3688 0.3564 0.3757; 0.3865 0.3474 0.1305; 0.4357 0.0891 0.8180; 0.3175 0.0895 0.5683; 0.4377 0.1022 0.3165; 0.3148 0.0850 0.0637; 0.1120 0.8992 0.8814; 0.1333 0.8958 0.6272; 0.1168 0.8963 0.3758; 0.1354 0.8929 0.1271; 0.1839 0.6619 0.8180; 0.0674 0.6617 0.5696; 0.1849 0.6611 0.3175; 0.0656 0.6580 0.0675; 0.1157 0.3941 0.8743; 0.1362 0.3944 0.6248; 0.1165 0.3952 0.3750; 0.1327 0.3886 0.1240; 0.1852 0.1625 0.8151; 0.0664 0.1612 0.5673; 0.1843 0.1621 0.3158; 0.0621 0.1477 0.0644"}}, "notes_on_the_results": {"doubts": ["In every method the tetragonal cell has distorted with the cell's own period, and only 46 to 50% of the Hf and Zr that could have eight bonds keep them. That can halve its permittivity."]}, "run_times": ["one phase's search with PET-MAD, and its r²SCAN+rVV10 relaxations in our DFT code, 6 runs (96 atoms): 248 to 1,332 s each on 4 vCPUs (AMD EPYC).", "one phase's r²SCAN+rVV10 relaxations in our DFT code as a clamped film, with starts and steps from PET-MAD, 3 runs (96 atoms): 181 to 538 s each on 8 vCPUs (AMD EPYC, Intel Xeon).", "r²SCAN+rVV10 relaxations and responses to fields and strains, for 3 phases, in our DFT code (96 atoms): 4,139 s on 16 vCPUs (AMD EPYC).", "the phases relaxed again in r²SCAN, in our DFT code, with steps from PET-MAD (96 atoms): 244 s on 8 vCPUs (AMD EPYC).", "r²SCAN relaxations and responses to fields and strains, for 3 phases, in our DFT code (96 atoms): 2,820 s on 16 vCPUs (Intel Xeon).", "the phases relaxed again in PBEsol, in our DFT code, with steps from PET-MAD (96 atoms): 242 s on 8 vCPUs (Intel Xeon).", "PBEsol relaxations and responses to fields and strains, for 3 phases, in our DFT code (96 atoms): 2,707 s on 16 vCPUs (AMD EPYC).", "the phases relaxed again in LDA, in our DFT code, with steps from PET-MAD (96 atoms): 276 s on 8 vCPUs (AMD EPYC).", "LDA relaxations and responses to fields and strains, for 3 phases, in our DFT code (96 atoms): 2,292 s on 16 vCPUs (Intel Xeon).", "HSE06 single points in our DFT code, with a search for lower electronic states (96 atoms): 30 s on one H100."]}